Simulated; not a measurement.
{"formula": "Ti2CrIn", "space_group": "P4/mmm", "property": "relaxed structure and formation energy", "method": {"name": "r²SCAN", "program": "dft", "known_error": "On magnetic metals in our tests, it missed measured formation enthalpies by 0.08 eV per atom and volumes by 2% on average. Its competing phases and elements may have used any of our builds. Put on one zero, their energies agreed within 0.13 meV per atom in nine of ten, but about one magnetic run in fifty ended in another state."}, "notes": ["A learned potential took the relaxation's first steps, and DFT finished it. No distortion of lower symmetry was looked for, except any that an order of spins or orbitals brings, so the crystal may be unstable against one.", "The hull is built from a list of measured and predicted phases of these elements, in the same method. Most of those were relaxed by a learned potential and then loosely by DFT, which in a few left the potential's cell as it was.", "In our tests the cohesive energies of 22 transition metals missed by 0.4 eV per atom on average, and a compound carries its elements' errors in proportion.", "The states at the Fermi level are averaged over about 0.1 eV.", "Our list of phases has no other structure of this formula, so none was compared.", "r²SCAN puts the magnetic metals Cr, Fe and Co too low in energy beside many of their compounds, so one that has been made can seem unstable, most of all where that element is among its competing phases. In our tests, the formation energies of CoSb, Co₂P, Zr₂Co, HfCo₂, FeGe, FeSi and Cr₃Si lay about 0.1 to 0.2 eV per atom above measured ones, but those of Pt's alloys with Cr or Fe (CrPt₃, FePt, FePt₃ and Fe₃Pt) lay about as far below.", "r²SCAN can give a metal moments that are too large, or that the real one lacks, and can choose the wrong order."], "values": {"formation_energy_eV_per_atom": -0.135, "energy_above_hull_meV_per_atom": 35, "cohesive_energy_eV_per_atom": 3.95, "band_gap_eV": 0.0, "states_at_fermi_level_per_eV_per_atom": 0.34, "unenhanced_sommerfeld_coefficient_mJ_per_K2_per_mol_of_atoms": 0.81, "density_g_per_cm3": 6.61, "volume_Å3_per_atom": 16.5, "magnetic_order": "antiferromagnetic", "kind_of_order_is_decided_in_this_method": true, "net_moment_μB_per_formula_unit": 0.0, "dimensions_of_bonding": 3, "is_polar": false, "nearest_neighbours_Å": {"Ti–Cr": 2.63, "Ti–In": 2.94}, "neighbours": {"Ti": "4 Cr at 2.63 Å, 5 Ti (1 at 2.72 and 4 at 3.19 Å) and 4 In at 2.94 Å", "Cr": "8 Ti at 2.63 Å, 4 Cr at 3.19 Å and 2 In at 3.25 Å", "In": "8 Ti at 2.94 Å, 4 In at 3.19 Å and 2 Cr at 3.25 Å"}, "lowest_mixture_of_other_formulas": [{"formula": "Ti2In", "space_group": "I4/mmm", "share_of_atoms": 0.75, "formation_energy_eV_per_atom": -0.227, "structure_is_from": "OQMD"}, {"formula": "Cr", "share_of_atoms": 0.25}], "energy_above_that_mixture_meV_per_atom": 35}, "structure": {"cell": {"a": 3.188, "c": 6.493}, "sites": [["Ti", "2g", 0, 0, 0.2097], ["Cr", "1c", 0.5, 0.5, 0], ["In", "1d", 0.5, 0.5, 0.5]], "relaxed_in": "r²SCAN", "before_relaxation": {"source": "a calculated one from the Alexandria database", "space_group": "P4/mmm", "cell": {"a": 3.159, "c": 6.633}, "sites": [["Ti", "2g", 0, 0, 0.2067], ["Cr", "1c", 0.5, 0.5, 0], ["In", "1d", 0.5, 0.5, 0.5]]}}, "notes_on_the_results": {"notes": ["The formation energy is relative to ω-Ti (lower in r²SCAN than its usual form), antiferromagnetic bcc Cr and tetragonal In."]}, "run_times": {"relaxation_and_ground_state": ["The learned potential PET-OMat, first guess at the structure, which DFT may not use (4 atoms): 7 s on 4 vCPUs (AMD EPYC).", "r²SCAN single point, 2 runs (4 atoms, spin-polarised): 10 s (128 k-points) and 22 s (576 k-points, light settings) on 4 vCPUs (AMD EPYC).", "r²SCAN relaxation, 2 runs (4 atoms, spin-polarised, 7 steps): 14 s (576 k-points) and 17 s (486 k-points) on 4 vCPUs (AMD EPYC).", "r²SCAN relaxation, 4 runs (spin-polarised): from 12 s (8 atoms, 288 k-points, 5 steps) to 19 s (4 atoms, 3,468 k-points, 5 steps) on 16 vCPUs (AMD EPYC), summing to 59 s.", "r²SCAN single point, 18 runs (light settings): from 6 s (4 atoms, 648 k-points, spin-polarised) to 23 s (8 atoms, 288 k-points, spin-polarised) on 4 vCPUs, summing to 3.9 min.", "r²SCAN single point, 3 runs (8 atoms, spin-polarised): from 9 s (360 k-points, light settings) to 15 s (1,734 k-points) on 16 vCPUs (AMD EPYC), summing to 35 s.", "r²SCAN single point with band energies (8 atoms, 1,734 k-points, bands at 175 k-points, spin-polarised): 13 s on 16 vCPUs (AMD EPYC).", "Together these used 49 vCPU-minutes."]}}